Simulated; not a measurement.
{"molecule": "WFCl2", "what": "How dichlorofluorotungsten ionises, takes up an electron and breaks into ions, in the gas", "formula": "Cl2FW", "about": "Each species is calculated as one molecule in vacuum, in its lowest form found. Molecules are chosen to fill series, and some have never been made.", "series": ["The ions of MFCl2, in the gas", "The ions of WCl2X, in the gas", "The ions of WFₙCl2, in the gas", "The ions of WF₃₋ₙClₙ, in the gas", "The ions of WFClₙ, in the gas", "Ions by the loss of F from MFCl2, in the gas", "Ions by the loss of X from WCl2X, in the gas", "Ions by the loss of F from WFₙCl2, in the gas", "Ions by the loss of F from WF₃₋ₙClₙ, in the gas", "Ions by the loss of F from WFClₙ, in the gas", "Ions by the loss of Cl from MFCl2, in the gas", "Ions by the loss of Cl from WCl2X, in the gas", "Ions by the loss of Cl from WFₙCl2, in the gas", "Ions by the loss of Cl from WF₃₋ₙClₙ, in the gas", "Ions by the loss of Cl from WFClₙ, in the gas"], "method": {"program": "PySCF 2.15.1, with density fitting. Our own code converges most of its orbitals, by direct minimisation, moves the atoms, and does some of its sums in a faster order.", "structures": "Relaxed in ωB97X-D3(BJ) and def2-TZVP (def2-SVP on C and H past 12 atoms), with core potentials beyond Kr, and with diffuse s and p functions for an anion. Differences of its forces gave the harmonic vibrations. Hirshfeld's charges and spins rest on spherical, spin-restricted Hartree–Fock atoms in their ground configurations, with fractional fillings.", "search": "A neutral's shapes, conformers and spins were searched with the learned potential OrbMol-v2, and then with DFT. Each ion was relaxed in its likely spins, first in def2-SVP, from the neutral's structure, from forms that the potential proposed and, with up to 8 atoms, from stretched and bent ones. It's the lowest form that any start reached, even if its bonds changed. Other isomers weren't searched for, and may lie lower.", "energies": "Differences of single points on those structures, with all electrons and scalar relativity (X2C), in x2c-TZVPPall with diffuse s, p and d functions (on H, x2c-TZVPall with a diffuse s). Each electronic state is the lowest found in ωB97X-D3(BJ), and the other methods start from it. Open shells are unrestricted, and so is a singlet where that was found to lower it. The main method is ωB97M-V, whose VV10 term is added after convergence, and B2GP-PLYP is a double hybrid. Each species has the spin that is lowest in ωB97M-V, unless all three other functionals put another lower. PBE0, and r²SCAN more so, tend to spread a hole or an extra electron too widely, which makes such ions too stable. An anion counts only if it holds its electron, in ωB97M-V and at its own structure, since the energy of one that doesn't depends on the basis.", "CCSD(T)": "On BHandHLYP's determinant of the same state, in x2c-QZVPPall with diffuse s to f functions (on H, x2c-TZVPPall with diffuse s and p). The empty orbitals are cut to the natural ones with fillings over about 10⁻⁴, and MP2 adds the rest. The valence is correlated, with the outer core of groups 1 to 12 and the filled d shell of groups 13 and 14. It isn't extrapolated to a complete basis.", "shared_terms": "Every method's value includes the same spin–orbit shift, from two-component X2C with Boettger's screening, in a split-valence basis, with 30% exact and 70% non-collinear Slater exchange, whose spin part is scaled where a transition metal's spin would otherwise change. In tests that scaling itself lowered a state by up to 0.14 eV (2% of an ionisation energy), and which states had it isn't recorded. The shift can also miss much of a degenerate level's lowering, which matters most in small radicals of heavy metals. Adiabatic values and thresholds are for 0 K, with the same unscaled zero-point energies. Vertical ones have none. An affinity is positive where the anion lies below the neutral.", "neutrals_whose_search_was_refined_in_PBE0-D3(BJ)_in_dft": ["WCl2"]}, "checks_against_measurements": ["On 24 measured vertical ionisation energies of transition metals' compounds (d⁰ and d¹⁰ halides and oxides, metallocenes and two carbonyls), ωB97M-V is off by a mean of 0.22 eV (2.3%), which passes the limit of 5% that was set beforehand, as do its trends. It had no case like this one, so this counts as unchecked.", "On 23 measured adiabatic ionisation energies of transition metals' compounds (small oxides, carbonyls, Cp compounds and three monofluorides), ωB97M-V is off by a mean of 0.22 eV (2.9%), which passes the limit of 5% that was set beforehand, as do its trends. It had no case like this one, so this counts as unchecked.", "On 36 measured adiabatic electron affinities of transition metals' compounds (mostly oxides and carbonyls, with only two halides), ωB97M-V is off by a mean of 0.20 eV (9.8%), which passes the limit of 12% that was set beforehand, as do its trends. It had no case like this one, so this counts as unchecked.", "On 14 measured vertical detachment energies (two thirds of them of metal halides' closed-shell anions), ωB97M-V is off by a mean of 0.13 eV (2.7%), but that is too few to judge. It gave no value for 1 more. Its mean signed error is -2.0%, and its largest is 0.22 eV. Its differences between related molecules are 17% off, and 5 of the 5 that are clearly not zero have the right sign. The other methods' mean errors are PBE0-D3(BJ) 11.1% on 14, r²SCAN-D4 15.0% on 14, B2GP-PLYP-D3(BJ) 5.4% on 14, CCSD(T) 1.2% on 14.", "On 16 measured thresholds of dissociative ionisation (of halomethanes, three hydrides and three carbonyls), ωB97M-V is off by a mean of 0.25 eV (2.1%), which passes the limit of 3% that was set beforehand, as do its trends. It had no case like this one, so this counts as unchecked.", "Vertical affinities and the other thresholds have no check of their own."], "check_of_the_search": "120 of these molecules, of up to 25 atoms, were drawn at random and calculated again from other starts, with twice the search. Of 63 main-group ones, 59 kept their ionisation energies and adiabatic affinity within 0.05 eV (about 0.5% of an ionisation energy), and in 1 a value changed by over 0.2 eV or only one search found the ion. Of 57 with a transition metal, 54 kept their ionisation energies and adiabatic affinity within 0.05 eV (about 0.5% of an ionisation energy), and in none a value changed by over 0.2 eV or only one search found the ion.", "check_in_a_second_code": "Psi4 1.11 repeated ωB97M-V's single points for 56 small molecules drawn at random, from its own first guess and with no search for the electronic state. Of 99 adiabatic ionisation energies and affinities, 88 agree within 0.02 eV (about 0.2% of an ionisation energy, or 1% of an affinity), and 9 differ by over 0.1 eV. In 8 of those Psi4's total energies are the higher, as they would be if it stopped in a higher state. The median difference is 0.3 meV. ", "doubts": ["Some of these results are doubtful; see the notes after them."], "ionisation": {"vertical_ionisation_energy": {"eV": {"ωB97M-V": 8.66, "PBE0-D3(BJ)": 8.63, "r²SCAN-D4": 8.44, "B2GP-PLYP-D3(BJ)": 8.52, "CCSD(T)": 8.59}, "agreement": "They agree on its sign, and span 0.22 eV (3% of ωB97M-V's).", "of_which_eV": {"spin–orbit": -0.15}}, "adiabatic_ionisation_energy": {"eV": {"ωB97M-V": 8.34, "PBE0-D3(BJ)": 8.28, "r²SCAN-D4": 8.13, "B2GP-PLYP-D3(BJ)": 8.21, "CCSD(T)": 8.32}, "agreement": "They agree on its sign, and span 0.21 eV (3% of ωB97M-V's).", "of_which_eV": {"zero-point": 0.01, "spin–orbit": -0.09}}, "the_ion's_relaxation_from_the_neutral's_structure_in_ωB97M-V_eV": -0.39, "the_orbital_that_is_emptied_in_ωB97M-V": {"percent_on": {"W 5d": 79, "F 2p": 10, "Cl 3p": 8}, "rms_radius_Å": 1.4, "without_that_electron_it_is_a": "triplet"}}, "attachment": {"vertical_electron_affinity": {"eV": {"ωB97M-V": 1.37, "PBE0-D3(BJ)": 1.22, "r²SCAN-D4": 1.23, "B2GP-PLYP-D3(BJ)": 1.4, "CCSD(T)": 1.43}, "agreement": "They agree on its sign, and span 0.21 eV (15% of ωB97M-V's).", "of_which_eV": {"spin–orbit": 0.04}}, "adiabatic_electron_affinity": {"eV": {"ωB97M-V": 1.49, "PBE0-D3(BJ)": 1.46, "r²SCAN-D4": 1.42, "B2GP-PLYP-D3(BJ)": 1.42, "CCSD(T)": 1.52}, "agreement": "They agree on its sign, and span 0.10 eV (7% of ωB97M-V's).", "of_which_eV": {"zero-point": 0.02, "spin–orbit": -0.01}}, "anion's_vertical_detachment_energy": {"eV": {"ωB97M-V": 2.42, "PBE0-D3(BJ)": 2.44, "r²SCAN-D4": 2.37, "B2GP-PLYP-D3(BJ)": 2.38, "CCSD(T)": 2.43}, "agreement": "They agree on its sign, and span 0.07 eV (3% of ωB97M-V's).", "of_which_eV": {"spin–orbit": -0.01}}, "the_ion's_relaxation_from_the_neutral's_structure_in_ωB97M-V_eV": -0.14, "the_extra_electron's_orbital_in_the_relaxed_anion_in_ωB97M-V": {"percent_on": {"W 5d": 67, "Cl 3p": 13, "W 6s": 8, "F 2p": 7}, "rms_radius_Å": 1.6, "without_that_electron_it_is_a": "quartet"}}, "breaking": {"a_threshold_is": "The least energy that an electron has to bring, for two parts at rest in their lowest forms. An ion can appear later than that, since no barrier or rate of breaking is calculated, and attachment happens only at the molecule's resonances, which aren't calculated either. A negative threshold means that the step gives out energy. To break a bond into neutrals or an ion pair, an electron usually has to excite the molecule first, which can take several eV more than the energy given. Only the breaks that are listed were calculated, and another, such as one within a ligand or the loss of H2 or HX, may need less.", "breaks": [{"parts": [{"species": "WCl2", "name": "tungsten dichloride", "spins": {"WCl2": "quintet", "WCl2⁺": "quartet", "WCl2⁻": "quartet"}, "in_ωB97M-V_eV": {"adiabatic ionisation energy": 8.04, "adiabatic electron affinity": 2.15}}, {"species": "F", "name": "fluorine atom", "spins": {"F": "doublet", "F⁺": "triplet", "F⁻": "singlet"}, "in_ωB97M-V_eV": {"adiabatic ionisation energy": 17.43, "adiabatic electron affinity": 3.34}}], "thresholds": [{"bond dissociation energy at 0 K": "WFCl2 → WCl2 + F", "eV": {"ωB97M-V": 5.75, "PBE0-D3(BJ)": 5.62, "r²SCAN-D4": 5.81, "B2GP-PLYP-D3(BJ)": 5.75, "CCSD(T)": 5.68}, "agreement": "They agree on its sign, and span 0.19 eV (3% of ωB97M-V's).", "of_which_eV": {"zero-point": -0.06, "spin–orbit": 0.01}}, {"dissociative ionisation": "e⁻ + WFCl2 → WCl2⁺ + F + 2 e⁻", "eV": {"ωB97M-V": 13.79, "PBE0-D3(BJ)": 13.64, "r²SCAN-D4": 13.73, "B2GP-PLYP-D3(BJ)": 13.67, "CCSD(T)": 13.66}, "agreement": "They agree on its sign, and span 0.15 eV (1% of ωB97M-V's).", "of_which_eV": {"zero-point": -0.05, "spin–orbit": -0.01}, "dissociation_energy_of_WFCl2⁺_into_these_in_ωB97M-V_eV": 5.45}, {"dissociative ionisation": "e⁻ + WFCl2 → WCl2 + F⁺ + 2 e⁻", "eV": {"ωB97M-V": 23.18, "PBE0-D3(BJ)": 23.05, "r²SCAN-D4": 23.33, "B2GP-PLYP-D3(BJ)": 23.12, "CCSD(T)": 23.01}, "agreement": "They agree on its sign, and span 0.32 eV (1% of ωB97M-V's).", "of_which_eV": {"zero-point": -0.06, "spin–orbit": 0.01}, "dissociation_energy_of_WFCl2⁺_into_these_in_ωB97M-V_eV": 14.84}, {"dissociative attachment": "e⁻ + WFCl2 → WCl2⁻ + F", "eV": {"ωB97M-V": 3.61, "PBE0-D3(BJ)": 3.84, "r²SCAN-D4": 4.16, "B2GP-PLYP-D3(BJ)": 3.72, "CCSD(T)": 3.62}, "agreement": "They agree on its sign, and span 0.55 eV (15% of ωB97M-V's).", "of_which_eV": {"zero-point": -0.07, "spin–orbit": -0.22}, "dissociation_energy_of_WFCl2⁻_into_these_in_ωB97M-V_eV": 5.09}, {"dissociative attachment": "e⁻ + WFCl2 → WCl2 + F⁻", "eV": {"ωB97M-V": 2.42, "PBE0-D3(BJ)": 2.4, "r²SCAN-D4": 2.52, "B2GP-PLYP-D3(BJ)": 2.4, "CCSD(T)": 2.34}, "agreement": "They agree on its sign, and span 0.18 eV (7% of ωB97M-V's).", "of_which_eV": {"zero-point": -0.06, "spin–orbit": 0.01}, "dissociation_energy_of_WFCl2⁻_into_these_in_ωB97M-V_eV": 3.9}, {"ion pair": "e⁻ + WFCl2 → WCl2⁺ + F⁻ + e⁻", "eV": {"ωB97M-V": 10.46, "PBE0-D3(BJ)": 10.42, "r²SCAN-D4": 10.44, "B2GP-PLYP-D3(BJ)": 10.32, "CCSD(T)": 10.32}, "agreement": "They agree on its sign, and span 0.14 eV (1% of ωB97M-V's).", "of_which_eV": {"zero-point": -0.05, "spin–orbit": 0.0}}]}, {"parts": [{"species": "WFCl", "name": "chlorofluorotungsten", "spins": {"WFCl": "triplet", "WFCl⁺": "quartet", "WFCl⁻": "quartet"}, "in_ωB97M-V_eV": {"adiabatic ionisation energy": 8.48, "adiabatic electron affinity": 1.54}}, {"species": "Cl", "name": "chlorine atom", "spins": {"Cl": "doublet", "Cl⁺": "triplet", "Cl⁻": "singlet"}, "in_ωB97M-V_eV": {"adiabatic ionisation energy": 12.99, "adiabatic electron affinity": 3.59}}], "thresholds": [{"bond dissociation energy at 0 K": "WFCl2 → WFCl + Cl", "eV": {"ωB97M-V": 4.07, "PBE0-D3(BJ)": 4.47, "r²SCAN-D4": 4.7, "B2GP-PLYP-D3(BJ)": 4.19, "CCSD(T)": 4.15}, "agreement": "They agree on its sign, and span 0.63 eV (15% of ωB97M-V's).", "of_which_eV": {"zero-point": -0.04, "spin–orbit": -0.34}}, {"dissociative ionisation": "e⁻ + WFCl2 → WFCl⁺ + Cl + 2 e⁻", "eV": {"ωB97M-V": 12.55, "PBE0-D3(BJ)": 12.53, "r²SCAN-D4": 12.52, "B2GP-PLYP-D3(BJ)": 12.48, "CCSD(T)": 12.42}, "agreement": "They agree on its sign, and span 0.13 eV (1% of ωB97M-V's).", "of_which_eV": {"zero-point": -0.03, "spin–orbit": -0.06}, "dissociation_energy_of_WFCl2⁺_into_these_in_ωB97M-V_eV": 4.21}, {"dissociative ionisation": "e⁻ + WFCl2 → WFCl + Cl⁺ + 2 e⁻", "eV": {"ωB97M-V": 17.06, "PBE0-D3(BJ)": 17.45, "r²SCAN-D4": 17.73, "B2GP-PLYP-D3(BJ)": 17.08, "CCSD(T)": 17.05}, "agreement": "They agree on its sign, and span 0.68 eV (4% of ωB97M-V's).", "of_which_eV": {"zero-point": -0.04, "spin–orbit": -0.32}, "dissociation_energy_of_WFCl2⁺_into_these_in_ωB97M-V_eV": 8.72}, {"dissociative attachment": "e⁻ + WFCl2 → WFCl⁻ + Cl", "eV": {"ωB97M-V": 2.53, "PBE0-D3(BJ)": 2.84, "r²SCAN-D4": 3.06, "B2GP-PLYP-D3(BJ)": 2.65, "CCSD(T)": 2.5}, "agreement": "They agree on its sign, and span 0.56 eV (22% of ωB97M-V's).", "of_which_eV": {"zero-point": -0.05, "spin–orbit": -0.24}, "dissociation_energy_of_WFCl2⁻_into_these_in_ωB97M-V_eV": 4.02}, {"dissociative attachment": "e⁻ + WFCl2 → WFCl + Cl⁻", "eV": {"ωB97M-V": 0.48, "PBE0-D3(BJ)": 0.95, "r²SCAN-D4": 1.13, "B2GP-PLYP-D3(BJ)": 0.68, "CCSD(T)": 0.62}, "agreement": "They agree on its sign, and span 0.65 eV (135% of ωB97M-V's).", "of_which_eV": {"zero-point": -0.04, "spin–orbit": -0.3}, "dissociation_energy_of_WFCl2⁻_into_these_in_ωB97M-V_eV": 1.97}, {"ion pair": "e⁻ + WFCl2 → WFCl⁺ + Cl⁻ + e⁻", "eV": {"ωB97M-V": 8.97, "PBE0-D3(BJ)": 9.01, "r²SCAN-D4": 8.95, "B2GP-PLYP-D3(BJ)": 8.97, "CCSD(T)": 8.89}, "agreement": "They agree on its sign, and span 0.12 eV (1% of ωB97M-V's).", "of_which_eV": {"zero-point": -0.03, "spin–orbit": -0.02}}]}], "notes": ["In ωB97M-V the lowest dissociative ionisation here is e⁻ + WFCl2 → WFCl⁺ + Cl + 2 e⁻, at 12.55 eV. It's the lowest in the other methods too.", "In ωB97M-V the lowest dissociative attachment here is e⁻ + WFCl2 → WFCl + Cl⁻, at 0.48 eV. It's the lowest in the other methods too."]}, "structures": [{"species": "WFCl2", "spin": "quartet", "⟨S²⟩_in_ωB97M-V": 3.76, "spins_relaxed": ["doublet", "quartet"], "electronic_energies_of_other_low_spins_over_this_one_eV": {"doublet": {"ωB97M-V": 0.31, "PBE0-D3(BJ)": 0.43, "r²SCAN-D4": 0.29, "B2GP-PLYP-D3(BJ)": 0.37, "note": "This is a mixture of spins (⟨S²⟩ is 1.32 in ωB97M-V), so the pure doublet's gap may differ much."}}, "starts_relaxed": {"by the learned potential": 34, "by DFT": 10}, "in_ωB97X-D3(BJ)": {"parts": [{"part": "W", "count": 1, "Hirshfeld_charge_e": 0.51, "Hirshfeld_spin": 2.67}, {"part": "F", "count": 1, "distances_Å": {"W–F": 1.865}, "Hirshfeld_charge_e": -0.21, "Hirshfeld_spin": 0.09}, {"part": "Cl", "count": 2, "distances_Å": {"W–Cl": 2.254}, "Hirshfeld_charge_e": -0.15, "Hirshfeld_spin": 0.12}], "angles_degrees": {"Cl–W–Cl": [121], "Cl–W–F": [120]}, "zero_point_energy_eV": 0.115, "harmonic_wavenumbers_cm⁻¹": "94 97 143 412 428 687", "atoms_Å": "W 0.000 0.000 0.000; F 0.422 -1.814 0.099; Cl -2.043 0.627 -0.716; Cl 1.539 1.536 0.594"}}, {"species": "WFCl2⁺", "spin": "triplet", "⟨S²⟩_in_ωB97M-V": 2.01, "spins_relaxed": ["singlet", "triplet"], "electronic_energies_of_other_low_spins_over_this_one_eV": {"singlet": {"ωB97M-V": 0.02, "PBE0-D3(BJ)": 0.14, "r²SCAN-D4": 0.05, "B2GP-PLYP-D3(BJ)": 0.08, "note": "This is a mixture of spins (⟨S²⟩ is 0.56 in ωB97M-V), so the pure singlet's gap may differ much."}}, "starts_relaxed": {"by the learned potential": 44, "by DFT": 16}, "in_ωB97X-D3(BJ)": {"parts": [{"part": "W", "count": 1, "Hirshfeld_charge_e": 0.91, "Hirshfeld_spin": 1.78}, {"part": "F", "count": 1, "distances_Å": {"W–F": 1.789}, "Hirshfeld_charge_e": -0.07, "Hirshfeld_spin": 0.0}, {"part": "Cl", "count": 2, "distances_Å": {"W–Cl": 2.176}, "Hirshfeld_charge_e": 0.08, "Hirshfeld_spin": 0.11}], "angles_degrees": {"Cl–W–Cl": [108], "Cl–W–F": [125, 126]}, "zero_point_energy_eV": 0.125, "harmonic_wavenumbers_cm⁻¹": "63 83 130 459 487 793", "atoms_Å": "W 0.000 0.000 0.000; F 0.424 -1.736 0.076; Cl -1.922 0.802 -0.633; Cl 1.302 1.666 0.515"}}, {"species": "WFCl2⁻", "spin": "quintet", "⟨S²⟩_in_ωB97M-V": 6.01, "spins_relaxed": ["singlet", "triplet", "quintet"], "electronic_energies_of_other_low_spins_over_this_one_eV": {"triplet": {"ωB97M-V": 0.09, "PBE0-D3(BJ)": 0.25, "r²SCAN-D4": 0.2, "B2GP-PLYP-D3(BJ)": 0.03}, "singlet": {"ωB97M-V": 0.43, "PBE0-D3(BJ)": 0.56, "r²SCAN-D4": 0.4, "B2GP-PLYP-D3(BJ)": 0.41, "note": "This is a mixture of spins (⟨S²⟩ is 1.08 in ωB97M-V), so the pure singlet's gap may differ much."}}, "starts_relaxed": {"by the learned potential": 60, "by DFT": 25}, "in_ωB97X-D3(BJ)": {"parts": [{"part": "W", "count": 1, "Hirshfeld_charge_e": 0.13, "Hirshfeld_spin": 3.57}, {"part": "F", "count": 1, "distances_Å": {"W–F": 1.969}, "Hirshfeld_charge_e": -0.35, "Hirshfeld_spin": 0.13}, {"part": "Cl", "count": 1, "distances_Å": {"W–Cl": 2.406}, "Hirshfeld_charge_e": -0.41, "Hirshfeld_spin": 0.16}, {"part": "Cl", "count": 1, "distances_Å": {"W–Cl": 2.368}, "Hirshfeld_charge_e": -0.37, "Hirshfeld_spin": 0.14}], "angles_degrees": {"Cl–W–Cl": [143], "Cl–W–F": [88, 130]}, "zero_point_energy_eV": 0.092, "harmonic_wavenumbers_cm⁻¹": "62 79 168 302 319 546", "atoms_Å": "W 0.000 0.000 0.000; F 0.037 -1.968 -0.063; Cl -2.256 -0.119 -0.828; Cl 1.681 1.524 0.675"}}], "notes_on_the_results": {"doubts": ["The spin–orbit shift, which is only rough for a transition metal's ions, is 0.34 eV for WFCl2 → WFCl + Cl (and over 0.3 eV for 2 more thresholds).", "The singlet of WFCl2⁺ lies too close to its triplet to be sure of its spin.", "The triplet of WFCl2⁻ lies too close to its quintet to be sure of its spin.", "The triplet of WCl2 lies too close to its quintet to be sure of its spin.", "The methods disagree on the spin of WCl2⁻: the sextet is lower in PBE0-D3(BJ) and r²SCAN-D4, by up to 0.41 eV. The relaxed WCl2⁻ is taken as the quartet in every method.", "The methods disagree on the spin of WFCl: the quintet is lower in PBE0-D3(BJ) and r²SCAN-D4, by up to 0.44 eV. The relaxed WFCl is taken as the triplet in every method.", "The methods disagree on the spin of WFCl: the singlet is lower in r²SCAN-D4, by up to 0.13 eV. The relaxed WFCl is taken as the triplet in every method.", "The methods disagree on the spin of WFCl⁻: the sextet is lower in r²SCAN-D4, by up to 0.02 eV. The relaxed WFCl⁻ is taken as the quartet in every method."]}, "run_times": ["search over shapes, conformers and spins, with the learned potential OrbMol-v2, 2 runs (3 to 4 atoms): 13 s each on 4 vCPUs (AMD EPYC).", "ωB97X-D3(BJ) relaxations of a neutral species, with its vibrations, and its single points in four functionals and with spin–orbit coupling, and its ions at that structure, its Hartree–Fock orbitals and its dipole in small fields, in PySCF, 5 runs (1 to 4 atoms): 14 to 1,065 s each on 4 vCPUs (AMD EPYC).", "CCSD(T) in a quadruple-zeta basis, in PySCF, 6 runs (4 atoms): 366 to 1,248 s each on 16 vCPUs (AMD EPYC, Intel Xeon).", "search over the ions' shapes, conformers and spins, with the learned potential OrbMol-v2, 3 runs (3 to 4 atoms): 24 to 32 s each on 4 vCPUs (AMD EPYC).", "ωB97X-D3(BJ) relaxations of a cation, with its vibrations, and its single points in four functionals and with spin–orbit coupling, in PySCF, 5 runs (1 to 4 atoms): 10 to 891 s each on 4 vCPUs (AMD EPYC).", "ωB97X-D3(BJ) relaxations of an anion, with its vibrations, and its single points in four functionals and with spin–orbit coupling, in PySCF, 5 runs (1 to 4 atoms): 13 to 1,332 s each on 4 vCPUs (AMD EPYC).", "CCSD(T) in a quadruple-zeta basis, in PySCF, 12 runs (3 atoms): 156 to 472 s each on 8 vCPUs (AMD EPYC, Intel Xeon).", "CCSD(T) in a quadruple-zeta basis, in PySCF, 6 runs (1 atoms): 6 to 10 s each on 4 vCPUs (AMD EPYC)."]}